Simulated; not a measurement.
{"formula": "Mg14TiVO16", "space_group": "Pmmm", "property": "magnetic ordering temperature, exchange couplings and magnons", "method": {"name": "r²SCAN linear response, with a classical Monte Carlo", "program": "The DFT code and UppASD 6.0.2", "known_error": "On insulators it came within a fifth of the measured ordering temperature for 10 of 16 in our first test, but within a quarter for only 3 of 11 in a second, where it gave 0.5 to 5 times the measured one."}, "notes": ["The spins are turned slightly, with all the electrons free to relax, and the energy is mapped on E = −Σ J e·e over pairs of unit vectors, so a positive J favours parallel spins.", "The magnons are from linear spin-wave theory without anisotropy.", "The response is on a k-mesh of 54 points, with 652 empty bands and a smearing of 0.05 eV.", "The response leaves out the U with which the crystal was relaxed.", "The Curie–Weiss temperature is much rougher than an ordering temperature, and can have the wrong sign where couplings compete.", "A coupling's neighbours are the number of such pairs that an atom of its first site has, on average.", "The remaining notes are on the crystal's structure and ground state.", "In our tests on oxides, the gap in r²SCAN with a U missed measured ones by 0.5 eV on average, and was about as often too wide as too narrow.", "r²SCAN+U can choose the wrong magnetic order, or give one to a crystal that really has none."], "caution": "Some of these results are doubtful; see the notes after them.", "values": {"neel_temperature_K": 135, "mean_field_temperature_K": 327, "curie_weiss_temperature_K": -326, "model_keeps_the_order": true, "magnon_bandwidth_meV": 87, "fastest_magnon_speed_km_per_s": 35, "slowest_magnon_speed_km_per_s": 1.3, "mean_spins_with_what_they_induce_μB": {"Ti": 1.91, "V": 2.91}, "chief_couplings": [{"pair": "Ti–Ti", "distance_Å": 4.23, "neighbours": 2, "spins": "opposed", "J_meV": -23.9}, {"pair": "Ti–V", "distance_Å": 4.23, "neighbours": 2, "spins": "opposed", "J_meV": -16.3}, {"pair": "Ti–V", "distance_Å": 5.98, "neighbours": 4, "spins": "parallel", "J_meV": -0.6}, {"pair": "V–V", "distance_Å": 4.23, "neighbours": 2, "spins": "opposed", "J_meV": -28.2}]}, "structure": {"cell": {"a": 4.229, "b": 8.49, "c": 8.457}, "sites": [["Mg", "1a", 0, 0, 0], ["Mg", "1c", 0, 0, 0.5], ["Mg", "2o", 0.5, 0.2474, 0], ["Mg", "2p", 0.5, 0.2483, 0.5], ["Mg", "2s", 0.5, 0, 0.2499], ["Mg", "2t", 0.5, 0.5, 0.2531], ["Mg", "4u", 0, 0.2478, 0.2494], ["Ti", "1e", 0, 0.5, 0], ["V", "1g", 0, 0.5, 0.5], ["O", "1b", 0.5, 0, 0], ["O", "1d", 0.5, 0, 0.5], ["O", "1f", 0.5, 0.5, 0], ["O", "1h", 0.5, 0.5, 0.5], ["O", "2m", 0, 0.2387, 0], ["O", "2n", 0, 0.2452, 0.5], ["O", "2q", 0, 0, 0.2516], ["O", "2r", 0, 0.5, 0.2506], ["O", "4v", 0.5, 0.2511, 0.2503]], "relaxed_in": "r²SCAN+U (U = 1.4 eV on Ti and 1 eV on V)", "starting_structure": "a calculated one from the Alexandria database"}, "ground_state": {"method": "r²SCAN+U", "program": "dft", "energy_above_hull_meV_per_atom": 49, "magnetic_order": "antiferromagnetic"}, "notes_on_the_results": {"notes": ["In this calculation it is an insulator.", "All of one atom's couplings add up to: Ti +80.5, V +88.1 meV. In such a sum each counts as positive where it favours this order. The model fades them out between 7 and 14 Å, and each sum is of the faded ones, though the chief couplings are given whole. In the model, parallel spins lie 85 meV per spin above this order, with the structure held.", "In the model this order is stable against every small turn, so no spiral, canting or other order lies lower.", "In one direction its order has next to no stiffness, since its layers or chains are hardly coupled or since couplings cancel, and a lone layer or chain of such spins never quite orders. So the Monte Carlo's figure is only an estimate: the temperature at which the order spreads across the finite sample that was simulated, or across one of its layers. Whether and where the real crystal orders would depend on its anisotropy and on quantum fluctuations, which are left out.", "With the same couplings, quantum spins that all had one S would have mean-field and Curie–Weiss temperatures (S + 1)/S times as large as these classical ones. But the model's moments differ in size, and if the real spins do too, no such factor holds.", "The remaining notes are on the crystal's structure and ground state.", "The lowest calculated mixture of competing phases rests on the fitted energy of V, with which that metal's compounds are usually off by 0.1 eV for each of its atoms, and seldom by over 0.3. Alloys and other metal-rich compounds of V are left out in r²SCAN+U, and one of them might lower the mixture."]}, "run_times": {"this_property": ["r²SCAN single point (64 atoms, 36 k-points, spin-polarised, light settings): 55 s on 16 vCPUs (AMD EPYC).", "r²SCAN single point with exchange couplings (64 atoms, 54 k-points, spin-polarised): 25 min on 32 vCPUs (AMD EPYC).", "UppASD, classical Heisenberg Monte Carlo temperature scan with the model's ground state and spin waves (4 spins and 156 couplings per cell, supercells of some thousands of spins): 2.0 min on 16 vCPUs (AMD EPYC).", "Together these used 14 vCPU-hours."]}}